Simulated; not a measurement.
{"formula": "MoS2", "space_group": "P6_3/mmc", "property": "a dopant's or impurity's charge states, levels and formation energy", "of": {"defect": "interstitial O"}, "series": ["Guests between the atoms in MoS2 (P6_3/mmc)", "O between the atoms in different crystals"], "results": {"r²SCAN+rVV10": {"method": {"name": "r²SCAN+rVV10 supercell at one k-point, searched from several starting structures in PBEsol, corrected for its size, and set against HSE06's band edges, with the energies of the states that are stable or nearly so from a larger supercell of 114 atoms at four k-points", "program": "VASP 6.6.1 for the supercells and the alignment of the band edges, and our DFT code for the host's permittivities, gap in HSE06 and competing phases, with our own scripts for the search, the relaxations and the size correction", "known_error": "As it's run here, against 10 measured levels of interstitials (all in Si or Ge), this method was 0.08 eV off on average, or 7% of the gap (18% at worst), where guessing mid-gap is 27% off. Any that it didn't find in the gap (2) count as at its edge. That passed our mark. The tests of the method as it's run here weren't blind: the calculation, and our rules for which values count, were refined after results on those cases had been seen, though nothing was fitted to them. Formation energies were checked only for 8 interstitial 3d metals in Si, and were 0.43 eV (16%) from measured ones on average, and mostly too low.", "formation_energies": "They are VASP's, all raised by 0.08 eV, which is our DFT code's difference from it on single points at a charge of 0, each with its own elements. That is because VASP's PAW files here are lighter."}, "values": {"host_band_gap_in_HSE06_eV": 1.48, "stable_charges": [0], "further_charges_may_be_stable": true, "transition_levels": [], "formation_energy_with_fermi_level_at_valence_band_top_eV": {"0": 1.65}, "formation_energy_with_fermi_level_in_mid_gap_eV": 1.65, "growth_for_these_energies": {"favours_the_defect": "most", "chemical_potentials_from_elements_at_0_K_eV": {"O": -1.84}, "in_equilibrium_with": ["elemental S", "solid Mo₂O₄(SO₄) (structure by analogy)"]}}, "bader_charges": {"method": "Bader's partition of r²SCAN+rVV10's density in our DFT code, on VASP's structures and spins, in units of e. They are usually much smaller than formal charges.", "by_the_cell's_charge": {"0": {"guest": -1.25, "nearest_neighbours": [{"element": "S", "count": 1, "mean_charge": 0.53, "in_the_perfect_crystal": -0.66}]}}}, "second_code": {"method": "Our DFT code repeated the stable states in r²SCAN+rVV10 as single points on VASP's structures and spins, with its own PAW files and its own energies of the elements. It then searched each for a lower electronic state, with the spin free and the atoms held. The structures, the band edges, any change in a larger supercell and any hydrogen-like estimate are taken from the first calculation, so those aren't checked.", "formation_energy_from_the_elements_in_mid_gap": {"VASP_eV": -0.26, "dft_eV": -0.18, "difference_as_percent": 29.4}, "search_by_charge": {"0": "It found no state more than 0.05 eV lower."}}}, "HSE06": {"method": {"name": "HSE06 supercell at one k-point, with the atoms relaxed from where r²SCAN+rVV10 left them after a search in PBEsol, and corrected for its size, with r²SCAN+rVV10's changes of energy in a larger supercell of 114 atoms at four k-points", "program": "Our DFT code, after the semilocal runs in VASP 6.6.1, with our own scripts for the search, the relaxations and the size correction", "known_error": "As it's run here, against 9 measured levels of interstitials (all in Si or Ge), this method was 0.13 eV off on average, or 12% of the gap (28% at worst), where guessing mid-gap is 26% off. Any that it didn't find in the gap (2) count as at its edge. That missed our pass mark, since it lacked over a fifth of the levels. It gave no value for 1 more. The tests of the method as it's run here weren't blind: the calculation, and our rules for which values count, were refined after results on those cases had been seen, though nothing was fitted to them."}, "values": {"host_band_gap_eV": 1.35, "stable_charges": [0], "further_charges_may_be_stable": true, "transition_levels": []}}, "DD-RSH-CAM": {"method": {"name": "DD-RSH-CAM supercell at one k-point, with the atoms relaxed from where r²SCAN+rVV10 left them after a search in PBEsol, and corrected for its size, with r²SCAN+rVV10's changes of energy in a larger supercell of 114 atoms at four k-points", "program": "Our DFT code, after the semilocal runs in VASP 6.6.1, with our own scripts for the search, the relaxations and the size correction", "known_error": "As it's run here, against 9 measured levels of interstitials (all in Si or Ge), this method was 0.23 eV off on average, or 20% of the gap (54% at worst), and mostly too high, where guessing mid-gap is 26% off. Any that it didn't find in the gap (2) count as at its edge. That missed our pass mark, since it lacked over a fifth of the levels. It gave no value for 1 more. The tests of the method as it's run here weren't blind: the calculation, and our rules for which values count, were refined after results on those cases had been seen, though nothing was fitted to them."}, "values": {"host_band_gap_eV": 1.38, "stable_charges": [0], "further_charges_may_be_stable": true, "transition_levels": []}}}, "agreement": "The functionals r²SCAN+rVV10, HSE06 and DD-RSH-CAM agree that this defect stays neutral, with no donor or acceptor level. Further charges may be stable in each. These results aren't independent: the hybrids start from r²SCAN+rVV10's structures and spins, or from each other's, and try no other charge, and r²SCAN+rVV10 takes HSE06's band edges.", "formation_energy_from_the_elements_in_mid_gap": {"about": "The guest comes from its element at 0 K, and any atom that it replaces returns to its own, so no compound limits their chemical potentials. The Fermi level is in the middle of HSE06's gap, and each method has its own lowest charge there. The elements have r²SCAN's structures and magnetic orders in each method, but for weak moments and moves worth under 0.05 eV, and any change that r²SCAN found in a larger supercell is added in each. Unless it's noted otherwise, the r²SCAN and rev-vdW-DF2 values are VASP's, shifted by our DFT code's difference from it on single points in r²SCAN. The HSE06 value comes from the same code and supercells as its levels, with no dispersion forces. The rev-vdW-DF2 value comes from single points in VASP on r²SCAN's structures and spins, at each charge within 0.5 eV of the lowest in r²SCAN. HSE06's and rev-vdW-DF2's formation energies haven't been checked against measurements.", "r²SCAN+rVV10": {"program": "VASP, shifted towards our DFT code", "charge": 0, "energy_eV": -0.18}, "HSE06": {"program": "our DFT code", "charge": 0, "energy_eV": 0.08, "by_charge_with_fermi_level_at_valence_band_top_eV": {"0": 0.08}}, "rev-vdW-DF2": {"program": "VASP, shifted towards our DFT code", "charge": 0, "energy_eV": -0.2}, "agreement": {"on_the_sign": "too near zero to tell", "spread_eV": 0.28, "spread_as_percent_of_the_mean_size": 183}}, "explaining_quantities": {"about": "These are for the first supercell, and the charges that came out stable, except those whose energy is only an estimate. Each functional relaxes from the last one's structure, and stops once it's predicted to gain under 8 meV more (16 in r²SCAN, after its first step), so distances may be a few hundredths of an Å off its own minimum, or still the last one's. One k-point can split bonds that should be equal, by as much as 6% for a soft centre in a narrow gap, and so a splitting of that size doesn't show a real distortion. A guest's move off its site may be false too. Orbitals are Kohn–Sham ones at the supercell's one k-point, which misses the band edges, and count from that functional's own valence-band top with no correction for the cell's charge, so they aren't transition levels. The nearest atoms needn't all be bonded.", "host_band_edges_on_r²SCAN+rVV10's_structure_with_the_mean_potentials_aligned": {"r²SCAN+rVV10": {"valence_band_top_eV": 0.0, "conduction_band_bottom_eV": 1.02}, "HSE06": {"valence_band_top_eV": -0.29, "conduction_band_bottom_eV": 1.19}}, "host_static_permittivity_in_r²SCAN_principal_values": [5.8, 14.8, 14.8], "r²SCAN+rVV10": {"moments_and_shares": "within VASP's atomic spheres", "by_charge": {"0": {"nearest_atoms_Å": {"S": [1.48, 2.72, 2.73, 2.74]}, "largest_move_of_a_host_atom_Å": 0.28, "the_cell's_moment_μB": 0, "highest_filled_orbital": {"eV": -0.31, "percent_on_the_guest": 0}, "lowest_empty_orbital": {"eV": 1.21, "percent_on_the_guest": 1}}}}, "HSE06": {"moments_and_shares": "Hirshfeld's and Voronoi's, in our DFT code", "by_charge": {"0": {"nearest_atoms_Å": {"S": [1.46, 2.74, 2.75, 2.75]}, "largest_move_of_a_host_atom_Å": 0.26, "the_cell's_moment_μB": 0, "highest_filled_orbital": {"eV": -0.35, "percent_on_the_guest": 0}, "lowest_empty_orbital": {"eV": 1.62, "percent_on_the_guest": 0}}}}, "DD-RSH-CAM": {"moments_and_shares": "Hirshfeld's and Voronoi's, in our DFT code", "by_charge": {"0": {"nearest_atoms_Å": {"S": [1.45, 2.74, 2.75, 2.75]}, "largest_move_of_a_host_atom_Å": 0.26, "the_cell's_moment_μB": 0, "highest_filled_orbital": {"eV": -0.34, "percent_on_the_guest": 0}, "lowest_empty_orbital": {"eV": 1.62, "percent_on_the_guest": 0}}}}}, "structure": {"host": {"relaxed_in": "r²SCAN+rVV10", "relaxed_by": "our DFT code", "cell": {"a": 3.173, "c": 12.436}, "sites": [["Mo", "2c", "1/3", "2/3", 0.25], ["S", "4f", "1/3", "2/3", 0.6249]], "starting_structure": "a measured one from the Crystallography Open Database"}, "defect_in_r²SCAN+rVV10": {"supercell_vectors_Å": [[9.52, 0.0, 0.0], [4.76, 8.244, 0.0], [0.0, 0.0, 12.436]], "the_16_nearest_atoms_from_the_guest_by_charge_Å": {"0": [["S", 0.02, 0.01, 1.48], ["S", -1.59, 0.92, -2.0], ["S", 0.02, -1.85, -2.0], ["S", 1.62, 0.92, -2.0], ["S", -1.56, -2.73, 1.27], ["S", -3.14, 0.02, 1.27], ["S", 1.6, -2.73, 1.26], ["S", -1.57, 2.75, 1.26], ["Mo", -1.61, 0.95, 2.87], ["S", 1.61, 2.75, 1.27], ["S", 3.18, 0.02, 1.27], ["Mo", 0.02, -1.87, 2.87], ["Mo", 1.64, 0.95, 2.87], ["Mo", 0.02, 0.0, -3.54], ["S", -3.15, -1.83, -1.97], ["S", 0.02, 3.66, -1.97]]}}}, "notes": {"on all the methods": ["Charges from 0 to −2 were calculated, in a supercell of 54 atoms whose images lie 9.5 Å apart. There, at one mean-value k-point, away from Γ, VASP relaxed 25 defect structures with PBEsol, and then, with r²SCAN+rVV10, the best at each charge that the defect held. A relaxation stops, often at its first step in the second functional, once it is predicted to gain under 4 meV more in the first or 8 meV in the second (16 after its first step), and that gain is counted. One that runs out of steps may have up to 50 meV left. The size correction (after Kumagai and Oba) uses a static permittivity of 5.8 to 14.8 by axis. That correction takes the crystal as uniform, and served for the search's comparisons of sites, structures and spins in PBEsol and r²SCAN+rVV10, and for relaxation energies. For the formation energies and levels it was then replaced, in each functional and supercell, by a like correction for a Gaussian charge in a stack of dielectric slabs, one for each layer, with 0.7 Å of vacuum between them and the same overall permittivities. That includes a dipole across the nearest gap between layers, whose size was matched to the far atoms' potentials. None of the tests against measurements used the slabs. Of the structures in PBEsol, 12 began from random places, at a charge of 0. Where PBEsol left other forms near the best there, the lowest few were relaxed in r²SCAN+rVV10 too. Last, two in PBEsol began from the best structure of a nearby charge. That stage found no clearly lower state that is counted.", "Each layer's mean position in its plane was held, since in a supercell one defect can make whole layers slide, as it couldn't in a large crystal. No run was made at a positive charge, since the search stops where PBEsol shows no level of the defect's own for more holes, so such a state isn't ruled out.", "Only its likeliest places and some random ones were calculated, so a lower one may have been missed.", "A guest that takes a host atom's site, and leaves that atom between the others, can count as this defect too, but the search often misses such forms. The values aren't compared with those of the two as separate defects, which may cost less.", "Only the nearest neighbours are listed, so longer bonds may be left out.", "Every value leaves out spin–orbit coupling, which in r²SCAN+rVV10 hardly changes the host's gap.", "The host was relaxed with its symmetry kept. On a coarser k-mesh that both codes took, VASP's gap with the supercell's PAW files differs from our DFT code's in HSE06 by +0.013 eV (+0.9%), and in DD-RSH-CAM by +0.011 eV (+0.7%).", "DD-RSH-CAM's share of exact exchange comes from the electronic permittivity in r²SCAN, and wasn't made self-consistent. Fitted to the screening in the random-phase approximation on r²SCAN's bands, its inverse range is 1.39 Å⁻¹.", "The search can still miss a lower structure. In 91 settled defects of a random sample, twelve further random starting structures at each charge that they held lowered the least energy at some Fermi level by over 0.1 eV in 11, in r²SCAN's first supercell. The median of those falls was 0.4 eV (17% of the gap), and the largest 1.9 eV. Counting unstable charges too, 27 of 424 states fell by over 0.1 eV. This record's values include no such further random structures.", "To scale any error here, 0.1 eV is 6.8% of this crystal's gap in HSE06. The tests and other runs of ours that the methods' notes cite mostly used earlier builds of the programs."], "on r²SCAN+rVV10": ["Aligned by the mean electrostatic potential, HSE06's valence-band top lies 0.29 eV below r²SCAN+rVV10's, and its conduction-band bottom 0.17 eV above r²SCAN+rVV10's, whose gap is 1.02 eV with the supercell's settings. Unless it is said below, a deep level stays put while those edges move, so its depth changes by that edge's shift.", "With r²SCAN+rVV10, VASP also relaxed the states that are stable or nearly so in a larger supercell, of 114 atoms whose images lie 13.8 Å apart, and corrected them likewise. That changed their energies by −0.04 eV at 0. In that cell they and the perfect crystal were last relaxed with four k-points in place of one, which by itself changed their energies by up to 0.01 eV. The results include those changes, while the structures are the first cell's. Any other charge takes the change of the nearest one that was repeated. Counting from the valence-band top, the first cell alone gave no level in the gap.", "The defect is neutral at every Fermi level, with no level in the gap.", "At a charge of 0, it has 1 S at 1.48 Å.", "From its element at 0 K, whatever else that would form, it costs 1.84 eV less.", "With the Fermi level at the valence-band top, the formation energy is 5.03 eV at a charge of −1 and 6.29 eV at −2. By these runs those charges are never stable, and in a larger cell the defect may not keep them.", "O₂ is taken as no richer than at 1000 K and 1 bar, and all else is at 0 K.", "The chemical potentials rest on energies at 0 K in r²SCAN+rVV10, by our DFT code, of the elements, the host and any competing phases, each relaxed within its symmetry and searched for lower magnetic states in small cells. Those phases were picked from lists of known and predicted crystals by earlier calculations and learned potentials' estimates, so one may have been missed. Unmeasured cells that seem to be only the host with a little of the guest weren't counted.", "The potentials depend on a compound of which our lists have no measured structure. If it isn't really so stable, the defect would usually cost less."], "on HSE06": ["Our DFT code then relaxed the perfect cell and three of the defect's structures in HSE06, on the same lattice but without dispersion forces. The perfect cell's atoms moved by up to 0.02 Å, which gained 0.14 eV, and the defect's structures were given the same moves beforehand. The valence-band top and the gap of 1.35 eV are HSE06's by our DFT code for the crystal's own cell, whose atoms were relaxed likewise, but on a k-mesh and with its symmetry kept. That narrowed the gap by 0.13 eV.", "At each structure's end our DFT code searched for a lower electronic state, with the net spin free. The atoms were held in that search, so it can miss a state that is lower only once they have moved. For the states that count it found none more than 0.03 eV lower.", "With r²SCAN+rVV10, VASP also relaxed the states that are stable or nearly so in a larger supercell, of 114 atoms whose images lie 13.8 Å apart, and corrected them likewise. That changed their energies by −0.04 eV at 0. In that cell they and the perfect crystal were last relaxed with four k-points in place of one, which by itself changed their energies by up to 0.01 eV. HSE06 wasn't run in that cell, and its energies at those charges are given the same changes. Any other charge takes the change of the nearest one that was repeated.", "The defect is neutral at every Fermi level, with no level found in the gap. No positive state was found to be stable in the gap. No negative state was found to be stable in the gap.", "Counting from the valence-band top, the study from r²SCAN+rVV10's energies, in HSE06's gap of 1.48 eV on r²SCAN's structure, has no level in the gap.", "At a charge of 0, it has 1 S at 1.46 Å.", "The defect's own relaxation in HSE06 gained 0.04 eV at 0, 0.01 eV at −1 and 0.00 eV at −2."], "on DD-RSH-CAM": ["Our DFT code then relaxed the perfect cell and three of the defect's structures in DD-RSH-CAM, on the same lattice but without dispersion forces. The perfect cell's atoms moved by up to 0.02 Å, which gained 0.14 eV, and the defect's structures were given the same moves beforehand. The valence-band top and the gap of 1.38 eV are DD-RSH-CAM's by our DFT code for the crystal's own cell, whose atoms were relaxed likewise, but on a k-mesh and with its symmetry kept. That narrowed the gap by 0.11 eV. DD-RSH-CAM's share of exact exchange falls from 100% at short range to 8% at long range, which is the inverse of the crystal's electronic permittivity, and is half way between at 0.3 Å. Where a band edge is made of d levels whose shell isn't full, DD-RSH-CAM's gap can be far too wide: by 1 to 3 eV in the monoxides from MnO to NiO (Liu et al., 2020, J. Phys.: Condens. Matter 32, 015502). In our tests it is 0.7 eV too wide in TiO₂, whose shell is empty, and in LiCoO₂, whose cobalt has no moment, it is 6.5 eV where HSE06 gives 4.2.", "At each structure's end our DFT code searched for a lower electronic state, with the net spin free. The atoms were held in that search, so it can miss a state that is lower only once they have moved. For the states that count it found none more than 0.03 eV lower.", "With r²SCAN+rVV10, VASP also relaxed the states that are stable or nearly so in a larger supercell, of 114 atoms whose images lie 13.8 Å apart, and corrected them likewise. That changed their energies by −0.04 eV at 0. In that cell they and the perfect crystal were last relaxed with four k-points in place of one, which by itself changed their energies by up to 0.01 eV. DD-RSH-CAM wasn't run in that cell, and its energies at those charges are given the same changes. Any other charge takes the change of the nearest one that was repeated.", "The defect is neutral at every Fermi level, with no level found in the gap. No positive state was found to be stable in the gap. No negative state was found to be stable in the gap.", "Counting from the valence-band top, the study from r²SCAN+rVV10's energies, in HSE06's gap of 1.5 eV, has no level in the gap.", "At a charge of 0, it has 1 S at 1.45 Å.", "The defect's own relaxation in DD-RSH-CAM gained 0.06 eV at 0, 0.02 eV at −1 and 0.00 eV at −2."]}, "run_times": ["HSE06 single point, with a search for lower states, in our DFT code (54 atoms): 591 s on 8 vCPUs (AMD EPYC).", "HSE06 relaxation, with a search for lower states, in our DFT code, 3 runs (54 to 55 atoms): 285 to 996 s each on 8 vCPUs (AMD EPYC, Intel Xeon).", "HSE06 band edges of the host in our DFT code, 2 runs (6 atoms): 8 to 14 s each on 16 vCPUs (AMD EPYC).", "HSE06 relaxation of the host's own cell in our DFT code (6 atoms): 13 s on 8 vCPUs (AMD EPYC).", "HSE06 relaxation, with a search for lower states, in our DFT code (55 atoms): 24 s on one H200.", "DD-RSH-CAM single point, with a search for lower states, in our DFT code (54 atoms): 764 s on 8 vCPUs (AMD EPYC).", "DD-RSH-CAM relaxation, with a search for lower states, in our DFT code, 3 runs (54 to 55 atoms): 712 to 2,698 s each on 8 vCPUs (Intel Xeon).", "DD-RSH-CAM band edges of the host in our DFT code, 2 runs (6 atoms): 14 to 20 s each on 16 vCPUs (AMD EPYC, Intel Xeon).", "DD-RSH-CAM relaxation of the host's own cell in our DFT code (6 atoms): 11 s on 8 vCPUs (AMD EPYC).", "DD-RSH-CAM relaxation, with a search for lower states, in our DFT code (55 atoms): 28 s on one H200.", "HSE06 single point of a reference in our DFT code (2 atoms): 10 s on 8 vCPUs (AMD EPYC).", "r²SCAN+rVV10 single point, with a search for lower states, in our DFT code, 2 runs (54 to 55 atoms): 93 to 174 s each on 8 vCPUs (AMD EPYC, Intel Xeon).", "r²SCAN+rVV10 single point of a reference in our DFT code (2 atoms): 19 s on 8 vCPUs (AMD EPYC)."]}